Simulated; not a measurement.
{"series": "ZrO2 with n Be on cation sites and n anion vacancies, in a cell of 32 formula units, stress-free", "what_changes": "the number n", "about": "These values are gathered from the members' own records, and the series may have further members that aren't given here. A pair of members is compared in the methods that have both. The methods disagree on it if two put it in opposite orders, each by more than any stated margin, and it's otherwise too close to tell if one is within that margin. Signs are counted likewise. A percentage is null where the mean size is within the margin. Agreement between methods doesn't show that they're right.", "quantities": [{"quantity": "the monoclinic (P2₁/c) phase's energy over the polar phase's, in meV per formula unit"}, {"quantity": "the tetragonal (P4₂/nmc) phase's energy over the polar phase's, in meV per formula unit"}, {"quantity": "the polar phase's gap, in eV", "methods_and_checks": ["DFT, from structures that the learned potential PET-MAD proposed. Each semilocal functional has its own relaxations, and any other method is a single point on those of r²SCAN+rVV10. The gap counts a defect's level. The nearest checks against measurements follow. The HSE06 gap, against a film of Hf0.5Zr0.5O2: 6% too high on 1 value (mark 10%). This met our marks."], "agreement": {"margin": 0.03, "all methods": {"on_each_pair's_order": {"agree": 5, "disagree": 0, "too_close_to_tell": 1}}, "r²SCAN against r²SCAN+rVV10": {"on_each_pair's_order": {"agree": 5, "disagree": 0, "too_close_to_tell": 1}, "mean_difference": 0.04, "mean_absolute_difference_as_percent_of_the_mean_size": 1.0}, "PBEsol against r²SCAN+rVV10": {"on_each_pair's_order": {"agree": 5, "disagree": 0, "too_close_to_tell": 1}, "mean_difference": -0.448, "mean_absolute_difference_as_percent_of_the_mean_size": 10.8}, "LDA against r²SCAN+rVV10": {"on_each_pair's_order": {"agree": 5, "disagree": 0, "too_close_to_tell": 1}, "mean_difference": -0.455, "mean_absolute_difference_as_percent_of_the_mean_size": 11.0}, "HSE06 against r²SCAN+rVV10": {"on_each_pair's_order": {"agree": 5, "disagree": 0, "too_close_to_tell": 1}, "mean_difference": 1.13, "mean_absolute_difference_as_percent_of_the_mean_size": 27.3}}}, {"quantity": "the barrier to uniform reversal by the tetragonal structure, in meV per formula unit"}, {"quantity": "the barrier to uniform reversal across the cation planes, in meV per formula unit"}, {"quantity": "the barrier on the lowest free path found, in meV per formula unit"}, {"quantity": "the polarisation that reverses by the tetragonal structure, in μC/cm²", "methods_and_checks": ["DFT, from structures that the learned potential PET-MAD proposed. Each semilocal functional has its own relaxations, and any other method is a single point on those of r²SCAN+rVV10. The nearest checks against measurements follow, for r²SCAN+rVV10. The polarisation by the tetragonal route, against spontaneous ones inferred from Y-doped HfO2 films: 12% off on 3 values (mark 20%). This met our marks. That polarisation, against √3 times the remanent one of (111) HfO2 films with Ce, Y or Zr: 2.1 times as large on 5 values (mark 20%); the changes are 46% off; 2 of 2 go the right way. This missed our marks. A remanent value counts only the part of a film that is polar and switches."], "agreement": {"margin": 0.3, "all methods": {"on_each_pair's_order": {"agree": 1, "disagree": 0}}, "r²SCAN against r²SCAN+rVV10": {"on_each_pair's_order": {"agree": 1, "disagree": 0}, "mean_difference": -2.05, "mean_absolute_difference_as_percent_of_the_mean_size": 4.0}, "PBEsol against r²SCAN+rVV10": {"on_each_pair's_order": {"agree": 1, "disagree": 0}, "mean_difference": 0.6, "mean_absolute_difference_as_percent_of_the_mean_size": 1.2}, "LDA against r²SCAN+rVV10": {"on_each_pair's_order": {"agree": 1, "disagree": 0}, "mean_difference": 2.5, "mean_absolute_difference_as_percent_of_the_mean_size": 4.9}}}, {"quantity": "the polarisation that reverses across the cation planes, in μC/cm²", "methods_and_checks": ["DFT, from structures that the learned potential PET-MAD proposed. Each semilocal functional has its own relaxations, and any other method is a single point on those of r²SCAN+rVV10. The nearest checks against measurements follow, for r²SCAN+rVV10. The polarisation by the tetragonal route, against spontaneous ones inferred from Y-doped HfO2 films: 12% off on 3 values (mark 20%). This met our marks. That polarisation, against √3 times the remanent one of (111) HfO2 films with Ce, Y or Zr: 2.1 times as large on 5 values (mark 20%); the changes are 46% off; 2 of 2 go the right way. This missed our marks. A remanent value counts only the part of a film that is polar and switches."], "agreement": {"margin": 0.3, "all methods": {"on_each_pair's_order": {"agree": 3, "disagree": 0}}, "r²SCAN against r²SCAN+rVV10": {"on_each_pair's_order": {"agree": 3, "disagree": 0}, "mean_difference": 1.27, "mean_absolute_difference_as_percent_of_the_mean_size": 1.9}, "PBEsol against r²SCAN+rVV10": {"on_each_pair's_order": {"agree": 3, "disagree": 0}, "mean_difference": 0.0667, "mean_absolute_difference_as_percent_of_the_mean_size": 0.5}, "LDA against r²SCAN+rVV10": {"on_each_pair's_order": {"agree": 3, "disagree": 0}, "mean_difference": 0.167, "mean_absolute_difference_as_percent_of_the_mean_size": 0.6}}}]}